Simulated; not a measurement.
{"formula": "ScVO4", "space_group": "P2/c", "property": "relaxed structure and formation energy", "method": {"name": "r²SCAN", "program": "dft", "known_error": "On oxides and halides in our tests, it missed measured formation enthalpies by 0.07 eV per atom and volumes by 1% on average. Its competing phases and elements may have used any of our builds. Put on one zero, their energies agreed within 0.13 meV per atom in nine of ten, but about one magnetic run in fifty ended in another state."}, "notes": ["A learned potential took the relaxation's first steps, and DFT finished it. No distortion of lower symmetry was looked for, except any that an order of spins or orbitals brings, so the crystal may be unstable against one.", "The hull is built from a list of measured and predicted phases of these elements, in the same method. Most of those were relaxed by a learned potential and then loosely by DFT, which in a few left the potential's cell as it was.", "In our tests the cohesive energies of 22 transition metals missed by 0.4 eV per atom on average, and a compound carries its elements' errors in proportion.", "A label such as O1 counts that element's sites, in the structure's order.", "The formation energy is relative to hcp Sc (ferromagnetic in r²SCAN, unlike the real metal; the moments lower that metal by about 40 meV per Sc atom), bcc V and O₂ molecules.", "In our tests on thirteen oxides of pentavalent V, the gap in r²SCAN was from 13% narrower than the measured one to 30% wider, and more often wider."], "values": {"formation_energy_eV_per_atom": -3.082, "energy_above_hull_meV_per_atom": 57, "cohesive_energy_eV_per_atom": 6.43, "band_gap_eV": 2.22, "gap_is_direct": false, "least_direct_gap_eV": 2.37, "density_g_per_cm3": 4.34, "volume_Å3_per_atom": 10.2, "magnetic_order": "none", "dimensions_of_bonding": 3, "is_polar": false, "nearest_neighbours_Å": {"V–O": 1.71, "Sc–O": 2.09}, "neighbours": {"Sc": "8 O at 2.09 to 2.40 Å", "V": "6 O (2 at 1.71, 2 at 1.86 and 2 at 2.13 Å)", "O1": "1 V at 1.71 Å and 2 Sc at 2.12 and 2.34 Å", "O2": "2 V at 1.86 and 2.13 Å and 2 Sc at 2.09 and 2.40 Å"}, "shortest_distances_of_other_pairs_Å": {"V–V": 3.23, "Sc–V": 3.23, "Sc–Sc": 3.59}, "lowest_mixture_of_other_formulas": [{"formula": "ScV3O9", "space_group": "C2/c", "share_of_atoms": 0.722, "formation_energy_eV_per_atom": -2.786, "structure_is_from": "Alexandria"}, {"formula": "Sc2O3", "space_group": "Ia-3", "share_of_atoms": 0.278, "formation_energy_eV_per_atom": -3.857, "structure_is_from": "the Materials Project"}], "energy_above_that_mixture_meV_per_atom": 2}, "measured": ["Measured on ScVO4 (I41/amd): density 3600 kg/m³, or 3.6 g/cm³.", "Measured on ScVO4 (I41/amd): density 3600 kg/m³.", "Measured on ScVO4 (I41/amd): density 3.6 g/cm³.", "Measured on ScVO4 (I41/amd): optical gap 3.49 eV (77 K, lowest band of the luminescence excitation spectrum).", "Measured on ScVO4 (I41/amd): volume 11.79 Å³/atom (296 K, diffraction)."], "structure": {"cell": {"a": 4.75, "b": 5.249, "c": 4.947, "beta": 96.97}, "sites": [["Sc", "2e", 0, 0.2473, 0.25], ["V", "2f", 0.5, 0.6972, 0.25], ["O", "4g", 0.2512, 0.0971, 0.5981], ["O", "4g", 0.2653, 0.4215, -0.0023]], "relaxed_in": "r²SCAN", "before_relaxation": {"source": "a calculated one from the Open Quantum Materials Database", "space_group": "P2/c", "cell": {"a": 4.702, "b": 5.419, "c": 4.948, "beta": 94.47}, "sites": [["Sc", "2e", 0, 0.2095, 0.25], ["V", "2f", 0.5, 0.6807, 0.25], ["O", "4g", 0.2459, 0.1112, 0.6056], ["O", "4g", 0.28, 0.4044, 0.0376]]}}, "notes_on_the_results": {"notes": ["Through its 8 O, Sc shares edges with 4 Sc and 4 V, and corners with 4 V. Through its 6 O, V shares edges with 4 Sc and 2 V, and corners with 4 Sc.", "The crystal lies 57 meV per atom above another structure of this formula, a measured one (COD 4501809) in space group I4_1/amd. That structure has a formation energy of −3.138 eV per atom and 11.7 Å³ per atom, and is listed with 12 atoms in its primitive cell. On its own mesh of k-points, that structure's gap is 3.0 eV in r²SCAN.", "No moments survive from a start with parallel spins.", "The band gap is indirect, from Γ to a point near k = (0.31, 0.5, 0.24). The least direct gap lies at the zone-boundary point k = (0, 0.5, 0). Here k is in the reciprocal axes of the conventional cell."]}, "run_times": {"relaxation_and_ground_state": ["The learned potential PET-OMat, first guess at the structure, which DFT may not use (12 atoms): 14 s on 4 vCPUs (AMD EPYC).", "r²SCAN single point, 2 runs (12 atoms): 16 s (72 k-points, spin-polarised) and 22 s (300 k-points) on 4 vCPUs (AMD EPYC).", "r²SCAN relaxation (12 atoms, 72 k-points, 9 steps): 15 s on 4 vCPUs (AMD EPYC).", "r²SCAN single point with band energies (12 atoms, 90 k-points, bands at 155 k-points): 7 s on 16 vCPUs (AMD EPYC).", "r²SCAN single point with band energies, 2 runs (12 atoms, 90 k-points): 8 s (bands at 10 k-points) and 12 s (bands at 20 k-points) on 4 vCPUs (AMD EPYC).", "Together these used 7.7 vCPU-minutes."]}}